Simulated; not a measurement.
{"material": "amorphous SiO₂/largely crystalline HfO₂ with an oxide layer of 50% Li and 50% P", "family": "dipole layers between amorphous silica and largely crystalline hafnia", "design": {"dopant": "Li", "codopant": "P", "share": 50}, "added_cations_1e14_per_cm2": {"Li": 3.63, "P": 3.63}, "method": "Learned potentials made this structure. NEP89 quenched the two films, and PET-MAD relaxed them, and then, with every mass set to 25 u, melted the middle of the stack at 5000 K, held it at 3200 K for 4.5 ps, cooled it to 1400 K in 9 ps and then to 100 K, and relaxed it. r²SCAN at 500 eV (PAW, Γ point, dipole correction) then relaxed it for up to 12 steps, towards 0.12 eV/Å. Atoms tagged 0 stayed where the potentials put them, and those tagged 2 moved as one body. The undoped stacks' and crystalline oxides' values were calculated beforehand in the DFT code, with the same PAW files. A threshold shift is the vacuum step of a blank, which is the same stack with a layer of HfO₂, less this stack's. In trials with P alone, no chain of bonds joined the silica to the hafnia in 3 of 16 cells. The shift of such a cell is that of two separate faces with the oxide between them, and not of a bonded gate stack.", "check_against_measurements": "This method missed its check: for six elements, differences between mean shifts were 0.32 V off, where 0.25 was allowed and predicting no change gives 0.44. That supports a large change's direction, and not its size. The other quantities are unchecked. No measured shift was compared for Li. No measured shift was compared for P.", "limits": "There is no silicon channel, gate metal or fixed charge, and the layer was put at the interface by hand. The potentials have no explicit long-range electrostatics. PET-MAD's energies favour large dipoles more than r²SCAN's do, so it probably exaggerates differences between layers. The slab's free faces can set its gap. The melt's height is fixed by an assumed volume for each oxide, which the added thickness mostly repeats.", "note": "This is one small glass. Its step scatters from glass to glass by 0.6 to 1.2 V, depending on the layer, so only the mean of many is a prediction. A state's shares are as the DFT code divides it among the atoms, and another division would give other shares.", "zero_of_the_shifts": "The blank only adds HfO₂ to HfO₂, which should shift nothing, yet its vacuum step lies 0.26 ± 0.05 V from that of the stack with no layer, for an unknown cause. So the zero of these shifts is unsure by about that much, and those from the blank were mostly more negative than the measured ones.", "threshold_shift_of_all_cells_V": {"mean": -0.717, "standard_error": 0.1, "cells": 127, "mean_from_the_stack_with_no_layer": -0.445}, "r2SCAN": {"vacuum_step_hafnia_less_silica_eV": -0.961, "slab_gap_eV": 4.081, "highest_filled_state_shares": {"O": 0.94, "Si": 0.0, "Hf": 0.05, "P": 0.0, "Li": 0.0}, "lowest_empty_state_shares": {"O": 0.37, "Si": 0.0, "Hf": 0.63, "P": 0.0, "Li": 0.0}, "threshold_shift_V": -0.13, "largest_force_left_eV_per_angstrom": 0.128, "dopants": {"Li": {"effective_coordination_number": 3.53, "oxygen_bond_angstrom": 2.025, "share_of_its_oxygens_on_Si": 0.07, "share_of_its_oxygens_on_Hf": 0.73}, "P": {"effective_coordination_number": 3.94, "oxygen_bond_angstrom": 1.541, "share_of_its_oxygens_on_Si": 0.0, "share_of_its_oxygens_on_Hf": 0.81}}, "Si_O_Si_bridges": 48, "oxygens_on_one_Si": 0, "O_O_bonds": 0}, "structure_from_the_learned_potentials": {"cell_angstrom": [10.5, 10.5, 29.0], "elements": "O O O Si O O Si Si O O O O O O Si O O Si Si O O O Si O O Si Si Si Si O O O Si Si O O O O O O O O O Si O Si O O O O O O Si Si Si O Si O Si O Si O O Si O Si Si O O O O O O O Hf Hf O O O Hf O O O Hf O Hf Hf O O O O Hf O Hf O O Hf O Hf O Hf O O Hf O Hf O O O O O O Hf O O O O Hf Hf Hf O O O O O Hf O Hf O O O Hf Hf Hf O O Hf O Hf O O O O O P Li O O O Li O O O P Li P Li O O O O P O O", "tags": "01010100010011000111100111110000001010000111001100110011100000001111001121211112211112222111111121111222212212222111221122211112121121122122112111111111111111111111", "positions_angstrom": [[1.491, 1.993, 8.766], [2.279, 4.151, 10.165], [9.067, 2.102, 5.26], [4.693, 9.299, 11.655], [9.126, 8.83, 7.418], [2.633, 5.743, 12.199], [10.117, 4.784, 8.142], [3.852, 3.66, 6.429], [1.049, 8.034, 7.484], [4.748, 8.791, 10.122], [8.272, 7.332, 5.417], [5.706, 0.946, 7.987], [7.359, 2.14, 9.716], [0.369, 10.09, 9.054], [5.2, 6.271, 7.044], [8.322, 10.027, 5.222], [3.523, 3.583, 7.989], [0.72, 0.98, 9.783], [2.128, 4.235, 11.772], [0.543, 4.21, 12.132], [8.9, 8.864, 11.734], [2.605, 4.09, 5.517], [10.39, 8.672, 8.42], [1.682, 0.762, 11.099], [9.324, 6.202, 11.733], [8.447, 2.096, 10.924], [7.642, 9.879, 11.35], [9.728, 4.672, 11.31], [1.323, 4.971, 5.891], [8.034, 4.657, 5.614], [4.728, 7.453, 6.038], [4.507, 6.543, 8.491], [7.152, 0.854, 8.738], [3.943, 8.838, 6.334], [2.593, 7.41, 10.087], [4.949, 4.838, 6.339], [10.04, 4.716, 9.726], [9.481, 3.463, 7.438], [6.614, 1.457, 5.541], [8.233, 0.871, 7.519], [0.058, 4.29, 5.152], [7.433, 10.063, 9.726], [2.838, 2.856, 12.358], [3.837, 7.878, 9.139], [1.112, 4.947, 7.519], [1.286, 8.006, 5.872], [9.882, 1.697, 10.301], [3.754, 2.004, 10.079], [4.82, 10.1, 5.907], [6.773, 6.34, 7.305], [8.57, 3.569, 11.594], [10.075, 7.705, 9.681], [9.26, 3.594, 5.82], [5.319, 1.043, 6.397], [2.756, 2.942, 9.198], [3.59, 8.276, 12.382], [3.121, 1.47, 11.476], [9.29, 6.03, 7.502], [9.034, 8.709, 5.793], [0.013, 8.662, 5.144], [8.076, 6.075, 6.421], [2.578, 8.879, 5.483], [1.52, 6.485, 5.394], [8.101, 0.973, 5.896], [6.28, 9.326, 12.022], [2.442, 7.293, 11.708], [9.909, 7.654, 11.277], [0.885, 7.842, 12.044], [3.565, 8.89, 7.912], [4.25, 2.17, 6.001], [4.101, 0.288, 11.995], [8.026, 0.868, 11.925], [6.874, 5.242, 23.15], [6.868, 3.757, 19.814], [4.162, 5.479, 23.25], [4.177, 7.087, 16.787], [7.411, 5.647, 16.358], [1.383, 8.785, 17.551], [6.653, 3.441, 17.344], [4.279, 1.576, 23.289], [8.186, 0.127, 23.292], [9.474, 2.519, 16.047], [2.814, 6.061, 17.762], [6.131, 8.827, 18.937], [4.156, 3.153, 15.886], [6.944, 7.169, 22.464], [1.38, 3.435, 21.681], [5.241, 7.192, 23.683], [10.46, 3.359, 23.269], [7.043, 7.12, 19.408], [10.068, 4.919, 15.767], [7.394, 5.29, 18.373], [8.012, 8.083, 15.127], [9.369, 0.557, 19.258], [7.857, 1.403, 18.1], [7.387, 10.397, 15.544], [9.537, 8.949, 23.085], [0.092, 9.53, 19.804], [2.225, 8.446, 19.456], [0.578, 7.096, 19.904], [5.986, 2.062, 18.83], [8.003, 7.927, 23.856], [8.29, 6.052, 21.319], [9.153, 4.979, 22.844], [5.67, 1.826, 21.856], [7.538, 1.834, 16.126], [2.693, 1.986, 22.208], [4.873, 5.266, 21.435], [8.273, 1.181, 20.907], [2.308, 4.892, 22.687], [2.957, 10.368, 23.449], [8.462, 8.883, 21.375], [6.364, 3.748, 21.702], [5.389, 1.244, 16.951], [3.134, 9.156, 21.169], [1.96, 3.878, 19.754], [10.236, 6.639, 23.33], [4.152, 8.806, 22.919], [3.664, 5.132, 19.306], [2.08, 2.064, 18.637], [4.61, 3.526, 23.764], [5.47, 10.387, 23.41], [7.998, 3.166, 22.748], [4.2, 3.0, 19.009], [5.978, 0.187, 19.751], [9.213, 7.89, 19.733], [4.753, 6.011, 15.281], [9.364, 1.671, 22.626], [2.884, 6.648, 20.373], [0.185, 0.221, 23.237], [0.375, 7.703, 15.487], [5.767, 4.394, 15.757], [6.806, 10.486, 21.784], [9.144, 6.668, 16.077], [0.292, 1.283, 18.147], [2.856, 7.219, 23.145], [1.666, 0.09, 21.716], [5.312, 5.625, 18.058], [1.272, 6.696, 21.938], [5.777, 8.64, 21.516], [0.279, 1.715, 21.046], [0.048, 4.957, 21.3], [0.814, 8.665, 22.052], [2.35, 0.486, 19.758], [10.135, 3.74, 16.786], [0.339, 5.153, 19.314], [2.874, 1.296, 16.949], [4.084, 0.831, 14.816], [4.151, 8.414, 18.531], [3.908, 9.525, 14.496], [6.215, 8.503, 16.892], [5.618, 8.818, 14.558], [8.224, 9.377, 18.726], [1.429, 8.731, 16.034], [0.801, 1.162, 16.254], [4.11, 1.622, 16.069], [0.103, 9.032, 13.928], [2.861, 8.268, 15.631], [1.06, 10.015, 15.298], [6.785, 3.052, 14.752], [9.326, 4.127, 18.058], [6.779, 8.972, 15.47], [1.084, 3.454, 17.108], [9.126, 6.705, 18.012]]}, "structure_after_r2SCAN": {"cell_angstrom": [10.5, 10.5, 29.0], "elements": "O O O Si O O Si Si O O O O O O Si O O Si Si O O O Si O O Si Si Si Si O O O Si Si O O O O O O O O O Si O Si O O O O O O Si Si Si O Si O Si O Si O O Si O Si Si O O O O O O O Hf Hf O O O Hf O O O Hf O Hf Hf O O O O Hf O Hf O O Hf O Hf O Hf O O Hf O Hf O O O O O O Hf O O O O Hf Hf Hf O O O O O Hf O Hf O O O Hf Hf Hf O O Hf O Hf O O O O O P Li O O O Li O O O P Li P Li O O O O P O O", "tags": "01010100010011000111100111110000001010000111001100110011100000001111001121211112211112222111111121111222212212222111221122211112121121122122112111111111111111111111", "positions_angstrom": [[1.491, 1.993, 8.766], [2.238, 4.14, 10.145], [9.067, 2.102, 5.26], [4.627, 9.267, 11.763], [9.126, 8.83, 7.418], [2.639, 5.726, 12.142], [10.117, 4.784, 8.142], [3.852, 3.66, 6.429], [1.049, 8.034, 7.484], [4.695, 8.753, 10.2], [8.272, 7.332, 5.417], [5.706, 0.946, 7.987], [7.364, 2.134, 9.712], [0.385, 10.083, 9.047], [5.2, 6.271, 7.044], [8.322, 10.027, 5.222], [3.523, 3.583, 7.989], [0.727, 0.972, 9.785], [2.095, 4.232, 11.753], [0.51, 4.234, 12.118], [8.809, 8.818, 11.734], [2.605, 4.09, 5.517], [10.39, 8.672, 8.42], [1.693, 0.759, 11.087], [9.196, 6.169, 11.678], [8.442, 2.062, 10.931], [7.584, 9.846, 11.324], [9.679, 4.657, 11.304], [1.323, 4.971, 5.891], [8.034, 4.657, 5.614], [4.728, 7.453, 6.038], [4.507, 6.543, 8.491], [7.152, 0.854, 8.738], [3.943, 8.838, 6.334], [2.537, 7.366, 10.005], [4.949, 4.838, 6.339], [10.011, 4.686, 9.72], [9.481, 3.463, 7.438], [6.614, 1.457, 5.541], [8.233, 0.871, 7.519], [0.058, 4.29, 5.152], [7.392, 10.046, 9.705], [2.815, 2.87, 12.35], [3.827, 7.877, 9.152], [1.112, 4.947, 7.519], [1.286, 8.006, 5.872], [9.876, 1.664, 10.311], [3.754, 2.016, 10.094], [4.82, 10.1, 5.907], [6.773, 6.34, 7.305], [8.551, 3.527, 11.614], [9.99, 7.716, 9.658], [9.26, 3.594, 5.82], [5.319, 1.043, 6.397], [2.755, 2.937, 9.202], [3.377, 8.303, 12.319], [3.12, 1.47, 11.495], [9.29, 6.03, 7.502], [9.034, 8.709, 5.793], [0.013, 8.662, 5.144], [8.076, 6.075, 6.421], [2.578, 8.879, 5.483], [1.52, 6.485, 5.394], [8.101, 0.973, 5.896], [6.251, 9.29, 12.037], [2.339, 7.248, 11.621], [9.824, 7.619, 11.259], [0.803, 7.712, 11.943], [3.565, 8.89, 7.912], [4.25, 2.17, 6.001], [4.108, 0.3, 12.007], [7.98, 0.831, 11.912], [5.701, 5.084, 22.976], [5.745, 3.634, 19.648], [2.989, 5.321, 23.076], [2.942, 6.945, 16.638], [6.307, 5.585, 16.219], [0.391, 8.693, 17.411], [5.563, 3.357, 17.17], [3.106, 1.418, 23.115], [7.013, -0.031, 23.118], [8.455, 2.424, 15.862], [1.635, 5.921, 17.628], [5.079, 8.752, 18.638], [3.094, 3.036, 15.692], [5.77, 7.011, 22.289], [0.207, 3.277, 21.506], [4.067, 7.034, 23.509], [9.287, 3.201, 23.095], [5.93, 7.043, 19.168], [9.016, 4.816, 15.59], [6.275, 5.186, 18.236], [7.078, 8.06, 14.954], [8.306, 0.496, 19.1], [6.786, 1.337, 17.929], [6.599, 10.378, 15.345], [8.363, 8.791, 22.911], [-1.002, 9.45, 19.678], [1.161, 8.238, 19.282], [-0.533, 6.968, 19.728], [4.917, 1.93, 18.642], [6.83, 7.769, 23.682], [7.116, 5.894, 21.145], [7.979, 4.82, 22.669], [4.496, 1.667, 21.682], [6.512, 1.829, 15.955], [1.52, 1.827, 22.034], [3.699, 5.108, 21.261], [7.102, 1.024, 20.734], [1.135, 4.733, 22.513], [1.784, 10.21, 23.275], [7.288, 8.724, 21.2], [5.191, 3.589, 21.527], [4.361, 1.133, 16.718], [1.962, 9.005, 20.982], [0.868, 3.741, 19.604], [9.062, 6.48, 23.155], [2.978, 8.647, 22.745], [2.564, 4.976, 19.163], [1.045, 1.956, 18.461], [3.436, 3.368, 23.59], [4.297, 10.228, 23.235], [6.824, 3.008, 22.574], [3.13, 2.889, 18.814], [4.868, 0.047, 19.531], [8.123, 7.823, 19.558], [3.666, 5.97, 15.127], [8.19, 1.512, 22.452], [1.777, 6.492, 20.215], [-0.989, 0.063, 23.063], [-0.747, 7.624, 15.445], [4.664, 4.334, 15.598], [5.633, 10.328, 21.61], [8.073, 6.525, 15.956], [-0.764, 1.194, 17.987], [1.682, 7.061, 22.971], [0.492, -0.069, 21.542], [4.174, 5.498, 17.87], [0.099, 6.538, 21.764], [4.604, 8.482, 21.342], [-0.916, 1.573, 20.871], [-1.117, 4.802, 21.112], [-0.359, 8.507, 21.878], [1.269, 0.466, 19.653], [9.102, 3.643, 16.614], [-0.795, 5.04, 19.145], [1.85, 1.164, 16.781], [2.99, 0.724, 14.608], [3.102, 8.248, 18.309], [2.962, 9.404, 14.19], [5.19, 8.565, 16.58], [4.816, 8.99, 14.184], [7.179, 9.293, 18.512], [0.325, 8.673, 15.887], [-0.265, 1.149, 16.088], [3.054, 1.502, 15.867], [-1.823, 9.255, 14.526], [1.741, 8.22, 15.415], [-0.162, 9.963, 15.254], [5.755, 3.049, 14.591], [8.271, 4.013, 17.873], [5.867, 9.008, 15.234], [0.051, 3.357, 16.92], [8.047, 6.569, 17.879]]}, "run_times": ["melt and quench of 2 cells with the learned potential PET-MAD, 64 runs (164 atoms): 2,331 to 5,961 s each on 4 vCPUs (AMD EPYC, Intel Xeon).", "r²SCAN relaxation, 128 runs (164 atoms): 110 to 1,378 s each on 16 vCPUs (AMD EPYC, Intel Xeon).", "HSE06 single point, 4 runs (164 atoms): 411 to 694 s each on 16 vCPUs (AMD EPYC, Intel Xeon)."]}